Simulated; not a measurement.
{"property": "adsorption energy", "adsorbate": "ZnMe2", "adsorbate_name": "dimethylzinc", "adsorbate_formula": "C2H6Zn", "surface": "bare Mo(110)", "series": ["Adsorption of ZnMe2 on the close-packed faces of bare metals, changing the metal", "Adsorption of ZnMe2 on the metals, nitrides and oxides that meet in selective deposition, changing the surface"], "definition": "The energy of the slab with one adsorbate, less those of the relaxed clean slab and the free adsorbate, so that a negative one means binding. It has no zero-point, thermal or spin–orbit term.", "method": "Plane-wave PAW DFT, with a dipole correction and Gaussian smearing of 0.2 eV, extrapolated to none. r²SCAN+rVV10 relaxed the slabs at a cutoff of 570 eV with a Γ-centred 3×3 mesh. rev-vdW-DF2 and vdW-DF2 each relaxed the lowest structure and its references again, with no search of its own (so a looser form may be lower in it) and with the slab scaled to its own lattice, at 510 eV (570 for vdW-DF2). The free adsorbate is in a box, at Γ with 0.01 eV of smearing, relaxed from a conformer that the learned potential OrbMol chose. The DFT code's cutoffs are the middle of a smooth edge, and its single points have its search for lower electronic states. The slab's runs have no spin.", "slab": "The slab was cut from the bulk crystal, with 4 atomic layers. The lowest 2 are held at the bulk's places. Its cell has 64 Mo, and one adsorbate on one side, which is 0.89 per nm².", "search": "The learned potential PET-MAD with D3 and another learned potential proposed poses from 240 starts and 48 further moves. DFT took a few steps in 11 trials, and went on to relax 5. The search was for the whole molecule, and didn't look for its reactions, whose products may lie much lower. Starts were put in contact, so a barrier may lie between the gas and a structure here.", "known_errors": "Against 16 measured energies of NH₃ and small organic molecules on Cu, Ag, Au and Pt, r²SCAN+rVV10 failed our check. It missed them by 0.22 eV on average (31% of their mean), always binding too strongly, and changes between like cases by 0.22 eV (42%). The other methods' errors in the energies were 11% in rev-vdW-DF2, 34% in vdW-DF2 and 55% in RPBE (4 cases). None of those adsorbates had Zn. Against the RPA on its own structures, on Cu, Ru, Mo and TiN, r²SCAN+rVV10 bound molecules more strongly by 0.42 eV on average (44%, in 38 cases), and atoms and radicals by 0.45 eV (12%, in 17). rev-vdW-DF2 did so by 21% and 13%. In 70 random cases, two searches that were at least as thorough as this one differed by over 0.05 eV in five (by up to 1.2 eV, or about 50%), and in a sixth only one of them found a minimum with the molecule whole. So a lower structure is missed in a few per cent or more. In 25 cases, 1.3 to 2 times the area moved the energy by 0.02 eV on average (1%), and 0.19 at most. On ten metallic faces two more held layers moved CO's and O's energies by 0.06 eV on average (2%), and by 0.13 at most.", "adsorption_energy_eV": {"r²SCAN+rVV10": -1.65, "rev-vdW-DF2": -1.33, "vdW-DF2": -0.64}, "agreement": "The 3 functionals agree on the sign. They span 1.01 eV, or 61% of r²SCAN+rVV10's value.", "lower_product_from_another_start": {"about": "So in r²SCAN+rVV10 the whole adsorbate is at best metastable. The barrier to this wasn't calculated and may be high, and other products may lie lower.", "binding": "It is split into CH3Zn (bonded to the surface's Mo) and CH3 (bonded to the surface's Mo). Within the adsorbate 1 Zn–C bond opened.", "energy_from_the_same_zero_eV": {"r²SCAN+rVV10": -2.53, "rev-vdW-DF2": -2.24, "vdW-DF2": -1.45}}, "log10_of_the_desorption_rate_per_s": {"about": "Only an estimate, which takes the binding energy for the barrier. Its prefactor of 1e16 per second is assumed, and could be off by two or three powers of ten. Each 0.1 eV of error in the energy is about another, and r²SCAN+rVV10 mostly binds too strongly, so the true rate is probably higher, and may lie outside the range. A reaction may come first.", "150 °C": {"r²SCAN+rVV10": -4, "range_over_the_functionals": [-4, 8]}, "300 °C": {"r²SCAN+rVV10": 1, "range_over_the_functionals": [1, 10]}}, "in_r²SCAN+rVV10": {"geometry": {"about": "A bond here is a distance within 0.4 Å of the sum of two covalent radii, or 0.3 Å with H.", "binding": "Its Zn is bonded to 4 Mo of the surface; 1 of its C is bonded to 1 Mo of the surface.", "bonds_to_the_surface": {"adsorbate Zn (which had bonds to 2 C) to surface Mo": {"ang": [2.59, 2.59, 3.09, 3.1], "bond_index_ICOBI": [0.16, 0.16, 0.06, 0.06]}, "adsorbate C (which had bonds to 3 H and 1 Zn) to surface Mo": {"ang": [2.69], "bond_index_ICOBI": [0.22]}}, "height_of_its_lowest_Zn_over_the_outermost_Mo_ang": 2.12, "its_most_changed_bonds_free_and_adsorbed_ang": {"Zn–C": [[1.914, 1.985], [1.914, 1.985]], "C–H": [[1.092, 1.103], [1.092, 1.103], [1.092, 1.092], [1.092, 1.092]]}, "angles_free_and_adsorbed_deg": {"at its bonded Zn": [[180.0], [140.4]]}, "largest_move_in_the_slab_but_for_H_ang": {"Mo": 0.13}, "shortest_distance_to_its_periodic_images_ang": 7.0}, "parts_of_the_energy_eV": {"straining_the_slab": 0.17, "straining_the_adsorbate": 0.51, "joining_the_two_in_those_shapes": -2.33}, "rVV10's_term_within_the_whole_eV": -0.44, "bader_charges_e": {"net_on_the_adsorbate's_atoms": -0.36, "at_its_closest_bonds_before_and_after": {"adsorbate Zn (which had bonds to 2 C)": [0.8, 0.47], "adsorbate C (which had bonds to 3 H and 1 Zn)": [-0.37, -0.43], "surface Mo": [-0.07, 0.12]}}, "dipole_of_the_free_adsorbate_debye": 0.0, "work_function_clean_and_covered_eV": [4.74, 4.33], "d_band_centre_of_the_clean_site_from_the_fermi_level_eV": {"Mo": -0.22}, "other_relaxed_structures": [{"binding": "Its Zn is bonded to 2 Mo of the surface.", "closest_bonds": ["adsorbate Zn (which had bonds to 2 C) to surface Mo, 2.62 Å", "adsorbate Zn (which had bonds to 2 C) to surface Mo, 2.62 Å"], "energy_from_the_same_zero_eV": -1.42}], "structure": {"about": "In Å, from the slab's nearest atom, with z along the outward normal.", "cell_ang": [[10.891, 0.0, 0.0], [-3.63, 10.268, 0.0], [0.0, 0.0, 28.0]], "adsorbate": ["Zn 0.94 1.33 2.01", "C -0.14 -0.20 2.68", "H 0.56 -0.76 3.30", "H -0.67 -0.95 2.08", "H -0.90 0.28 3.30", "C 2.02 2.85 2.69", "H 2.78 2.38 3.31", "H 2.55 3.61 2.08", "H 1.31 3.41 3.31"], "nearest_atoms_of_the_slab": ["Mo 0.00 0.00 0.00", "Mo 1.88 2.66 0.00", "Mo -1.80 -2.54 -0.14", "Mo 3.67 5.20 -0.14", "Mo 2.76 0.04 -0.13", "Mo -0.88 2.62 -0.13", "Mo -2.72 0.04 -0.13", "Mo 0.94 -2.55 -0.13", "Mo 0.93 5.20 -0.13", "Mo 4.60 2.62 -0.13"]}}, "as_the_other_functionals_relaxed_it": {"rev-vdW-DF2": {"lattice_longer_by_percent": 0.1, "binding": "Its Zn is bonded to 4 Mo of the surface.", "bond_from_its_Zn_to_Mo_ang": 2.61}, "vdW-DF2": {"lattice_longer_by_percent": 2.7, "binding": "Its Zn is bonded to 2 Mo of the surface.", "bond_from_its_Zn_to_Mo_ang": 2.73}}, "orbital_levels_from_the_vacuum_eV": {"about": "An empty level within 1.2 eV of the vacuum is left out.", "r²SCAN+rVV10": {"free_adsorbate": {"highest_filled": -6.28}}}, "runs_below": "They are those on the slab with its adsorbate, and any that ran out of memory. The references' had like inputs, and are left out with their warnings. The first steps were stopped after six on purpose, which the DFT code can call a failure.", "run_times": ["relaxations with a learned potential, and not DFT (73 atoms): 42 s on one shared H100.", "search for poses with the learned potential PET-MAD-S 1.6.0 and D3 (73 atoms): 628 s on 16 vCPUs (Intel Xeon).", "r²SCAN+rVV10 first steps from several poses in the DFT code, 4 runs (73 atoms): 721 to 4,166 s each on 8 vCPUs (AMD EPYC, Intel Xeon).", "r²SCAN+rVV10 relaxation, 4 runs (73 atoms): 319 to 4,122 s each on 8 vCPUs (AMD EPYC, Intel Xeon).", "run in the DFT code that needed more memory, 2 runs: 310 to 475 s each on 8 vCPUs (AMD EPYC).", "r²SCAN+rVV10 single point (73 atoms): 396 s on 16 vCPUs (AMD EPYC).", "r²SCAN+rVV10 single point, 3 runs (73 atoms): 363 to 442 s each on 8 vCPUs (AMD EPYC).", "rev-vdW-DF2 relaxation, 2 runs (73 atoms): 568 to 1,214 s each on 8 vCPUs (Intel Xeon).", "rev-vdW-DF2 single point, 2 runs (73 atoms): 104 to 128 s each on 8 vCPUs (AMD EPYC, Intel Xeon).", "vdW-DF2 relaxation, 2 runs (73 atoms): 355 to 433 s each on 8 vCPUs (AMD EPYC).", "vdW-DF2 single point, 2 runs (73 atoms): 93 to 211 s each on 16 vCPUs (Intel Xeon)."]}